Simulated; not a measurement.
{"formula": "Pd3Pt2", "space_group": "I4/mmm", "property": "a calculation that gave no result", "of": {"calculation": "the spins' linear response", "settings": {"transition": "Curie", "functional": "r2SCAN"}}, "method": {"name": "the spins' linear response, for the crystal as relaxed in r²SCAN", "program": "dft"}, "notes": ["The remaining notes are on the crystal's structure and ground state.", "The magnetic orders were compared without spin–orbit coupling, which is strong on Pt, and can change which is lowest."], "caution": "The crystal's structure or ground state is in some doubt; see the notes after the results.", "structure": {"cell": {"a": 2.766, "c": 19.708}, "sites": [["Pd", "2a", 0, 0, 0], ["Pd", "4e", 0, 0, 0.2001], ["Pt", "4e", 0, 0, 0.4]], "relaxed_in": "r²SCAN", "starting_structure": "a calculated one from the Alexandria database"}, "ground_state": {"method": "r²SCAN", "program": "dft", "energy_above_hull_meV_per_atom": 12, "magnetic_order": "ferromagnetic"}, "notes_on_the_results": {"notes": ["The calculation in r²SCAN gave no ordering temperature. In this calculation the moments die, so there is nothing to couple.", "The remaining notes are on the crystal's structure and ground state.", "DFT often gives a metal weak moments that the real one lacks, so this one's may not be real.", "Spin–orbit coupling takes the ground state's largest spin moment from 0.44 to 0.26 μB."]}, "run_times": {"this_calculation": ["r²SCAN single point (5 atoms, 200 k-points, spin-polarised, light settings): 10 s on 4 vCPUs (AMD EPYC)."]}}